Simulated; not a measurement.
{"formula": "Cu2CdSiTeSe3", "space_group": "Cm", "property": "point defect", "of": {"defect": "P on Si's site"}, "method": {"name": "HSE06 supercell at one k-point, with the atoms held where r²SCAN left them after a search in PBEsol, and corrected for its size", "program": "VASP 6.6.1, with our DFT code for the band gap and the permittivities, and pydefect 0.10.1 for the correction", "known_error": "Twenty donors' levels were 0.13 eV from measured ones on average, but the eight deeper than 0.1 eV were 0.3 off and the worst 1.2."}, "notes": ["Charges from +1 to −1 were calculated, in a supercell of 48 atoms whose images lie 10.7 Å apart. There, at one mean-value k-point, away from Γ, VASP relaxed eleven defect structures with PBEsol, and then, with r²SCAN, the best at each charge that the defect held. A relaxation stops, often at its first step in the second functional, once it is predicted to gain under 4 meV more in the first or 8 meV in the second, and that gain is counted. One that runs out of steps may have up to 50 meV left. The size correction (after Kumagai and Oba) uses a static permittivity of 11.2 to 12.0 by axis.", "Only the nearest neighbours are listed, so longer bonds may be left out.", "The remaining notes are on the crystal's structure and ground state.", "r²SCAN puts Cu's and Ag's filled d levels too high, so such a compound's gap is typically 0.6 to 1.1 eV too narrow, and can close."], "caution": "Some of these results are doubtful; see the notes after them.", "structure": {"cell": {"a": 8.287, "b": 8.237, "c": 6.878, "beta": 126.03}, "sites": [["Cu", "4b", 0, 0.2373, 0], ["Cd", "2a", 0.4943, 0, 0.4776], ["Si", "2a", 0.9767, 0, 0.4798], ["Te", "2a", 0.3524, 0, 0.7599], ["Se", "2a", 0.8913, 0, 0.7448], ["Se", "4b", 0.3576, 0.2779, 0.2237]], "relaxed_in": "r²SCAN", "starting_structure": "a calculated one from the Open Quantum Materials Database"}, "values": {"host_band_gap_eV": 1.37, "stable_charges": [1, 0, -1], "transition_levels": [{"charges": "+1/0", "above_valence_band_eV": 0.97, "below_conduction_band_eV": 0.4}, {"charges": "0/-1", "above_valence_band_eV": 1.32, "below_conduction_band_eV": 0.05}]}, "ground_state": {"method": "r²SCAN", "program": "our DFT code", "energy_above_hull_meV_per_atom": 21, "magnetic_order": "none"}, "notes_on_the_results": {"notes": ["VASP then ran HSE06 on three of the defect's structures and on the perfect cell, with the atoms held. Those are the states that were stable in r²SCAN or might become so, and the hybrid hasn't tested any other charge. The valence-band top is the perfect cell's highest level, moved by r²SCAN's step from its k-point to the true top, and the gap of 1.4 eV is HSE06's by our DFT code. These values leave out spin–orbit coupling, which narrows the ground state's gap by 0.06 eV.", "As the Fermi level rises through the gap, the defect's charge goes from +1 to 0, then −1. (+1/0) lies 0.97 eV above the valence-band top and 0.40 eV below the conduction-band bottom. (0/−1) lies 1.32 eV above the valence-band top and 0.05 eV below the conduction-band bottom.", "Counting from the valence-band top, the study from r²SCAN's energies, in the same gap, has (+1/0) at 0.92 eV; (0/−1) at 1.29 eV.", "At a charge of +1, it has 3 Se at 2.32 Å and 1 Te at 2.52 Å, where Si had 3 Se at 2.32 Å and 1 Te at 2.52 Å. At a charge of 0, with one unpaired electron and 73% of the atoms' spin on three Se, one P and one Te, it has 3 Se at 2.38 to 2.43 Å and 1 Te at 2.57 Å, where Si had 3 Se at 2.32 Å and 1 Te at 2.52 Å. At a charge of −1, it has 3 Se at 2.44 to 2.54 Å and 1 Te at 2.64 Å, where Si had 3 Se at 2.32 Å and 1 Te at 2.52 Å.", "Not every starting structure settled in the search for a distortion that traps an electron at a charge of +1, so a lower state at a charge of 0 may have been missed.", "The level (0/−1) lies so near the conduction-band bottom that the charge −1 may not be stable."]}, "run_times": {"this_property": ["Our DFT code, r²SCAN single point (8 atoms, 60 k-points): 6 s on 4 vCPUs (AMD EPYC 9R45).", "Our DFT code, HSE06 single point with band energies (8 atoms, 75 k-points, bands at 3 k-points): 87 s on 16 vCPUs (Intel Xeon 6975P-C).", "Our DFT code, r²SCAN single point with band energies (8 atoms, 5×5×5 k-mesh, bands at 4 k-points): 13 s on 4 vCPUs (Intel Xeon 6975P-C).", "Our DFT code, r²SCAN DFPT Γ-point phonons, permittivity and Born charges with their ground state (8 atoms, 200 k-points, further k-points of its own for the field's response): 3.0 min on 16 vCPUs (AMD EPYC).", "pydefect, finite-size charge corrections, 15 runs: 2 to 3 s each on 4 vCPUs (AMD EPYC), summing to 34 s.", "Its runs, timed or not, include those on the perfect crystal, and the semilocal search for the defect's structures."]}}